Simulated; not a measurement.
{"formula": "Sc2ZrRu3", "space_group": "P4/mmm", "property": "orbital make-up of the electronic states", "method": {"name": "r²SCAN, with Löwdin's projections of the states", "program": "our DFT code", "known_error": "In our tests on 61 crystals, our DFT code and VASP agreed within 0.05 eV on a centre and 1 point on a share nine times in ten, but another choice of orbitals often changes a share by 10 to 60% of itself, and typically moves a centre by 0.1 eV, or by 0.3 for an early metal's d and 0.7 for a metal's p."}, "notes": ["Our DFT code projects the states on free atoms' orbitals, made orthogonal by Löwdin's method, and our own script averages over energy, so counts and shares are approximate.", "A shell's centre is the mean energy of the middle 80% of its filled states, over all its element's atoms, and its marks are the means around their 10% and 90% points. Its count includes its share of the bonds, so a formally empty shell has one too.", "Energies are from the Fermi level, and states are counted down to −12 eV, or −17 for Sc 3d and Zr 4d. A shell may have gaps between its marks, so its centre is a mean and needn't be a level. Weight in a distant band can pull a mark far out, and the centre too.", "Densities of states are of both spins, and are converged to about 5%, except beside narrow peaks and in dips. Those at the Fermi level are averaged over about 0.1 eV, so beside a steep edge they take in its tail.", "The rest of the states lies in shells that aren't named, such as most elements' outer s, or in no orbital, as between the atoms. Most metals' empty p shells aren't projected on, so their neighbours' counts and shares take in part of that weight.", "The d shell of Sc is wide enough to take in part of the neighbours' states, so its weight in the filled states and at the Fermi level can be too high."], "caution": "The crystal's structure or ground state is in some doubt; see the notes after the results.", "values": {"filled_shells": {"Sc 3d": {"electrons_per_atom": 1.8, "centre_eV": -1.79, "lower_mark_eV": -3.2, "upper_mark_eV": -0.4}, "Zr 4d": {"electrons_per_atom": 2.9, "centre_eV": -2.41, "lower_mark_eV": -3.8, "upper_mark_eV": -0.6}, "Ru 4d": {"electrons_per_atom": 7.5, "centre_eV": -1.83, "lower_mark_eV": -3.3, "upper_mark_eV": -0.6}}, "states_at_the_fermi_level_per_eV_per_atom": 0.48, "mean_states_per_eV_per_atom_in_ranges_from_the_fermi_level": {"−1.5 to 0 eV": 1.39, "−0.3 to 0 eV": 0.67, "0 to 0.3 eV": 0.4, "0 to 1.5 eV": 0.29}, "shares_at_the_fermi_level_percent": {"Ru 4d": 38, "Sc 3d": 23, "Zr 4d": 12, "the rest": 28}, "states_at_the_fermi_level_per_eV_per_atom_of_its_element": {"Sc 3d": 0.33, "Zr 4d": 0.35, "Ru 4d": 0.36}}, "structure": {"cell": {"a": 3.218, "c": 9.635}, "sites": [["Sc", "2g", 0, 0, 0.3369], ["Zr", "1a", 0, 0, 0], ["Ru", "1d", 0.5, 0.5, 0.5], ["Ru", "2h", 0.5, 0.5, 0.1647]], "relaxed_in": "r²SCAN", "starting_structure": "a calculated one from the Alexandria database"}, "ground_state": {"method": "r²SCAN", "program": "our DFT code", "energy_above_hull_meV_per_atom": 6, "magnetic_order": "none"}, "notes_on_the_results": {"notes": ["Within 1.5 eV of the Fermi level the density of states, per eV and atom and averaged over about 0.1 eV, is highest (2.07) at −1.05 eV. Within 1.5 eV of the Fermi level it is lowest (0.18) at +1.05 eV.", "The remaining notes are on the crystal's structure and ground state.", "Another structure of this formula, one built by analogy with a form of PaSc₂Ru₃, in space group P-3m1, lies 6 meV per atom below the crystal."]}, "run_times": {"this_property": ["Our DFT code, r²SCAN single point with density of states (6 atoms, 484 k-points, 2,800-point k-mesh for the density of states): 15 s on 4 vCPUs (AMD EPYC)."]}}